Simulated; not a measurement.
{"formula": "UScTc2", "space_group": "P4/mmm", "property": "relaxed structure and formation energy", "method": {"name": "r²SCAN", "program": "dft", "known_error": "On compounds of Pa to Cm in our tests, with or without rVV10, it missed over 50 measured formation enthalpies by 0.07 to 0.08 eV per atom and 147 volumes by 2.2% on average. Its competing phases and elements may have used any of our builds. Put on one zero, their energies agreed within 0.13 meV per atom in nine of ten, but about one magnetic run in fifty ended in another state."}, "notes": ["A learned potential took the relaxation's first steps, and DFT finished it. No distortion of lower symmetry was looked for, except any that an order of spins or orbitals brings, so the crystal may be unstable against one.", "The values with spin–orbit coupling rest on a further run, with no atom moved and the spins started along c. All the others leave it out. With Pa to Cm we haven't tested the coupling's effect on the formation energy against measurement, and it can differ much between functionals and between programs.", "The hull is built from a list of measured and predicted phases of these elements, in the same method. Most of those were relaxed by a learned potential and then loosely by DFT, which in a few left the potential's cell as it was.", "In our tests the cohesive energies of 22 transition metals missed by 0.4 eV per atom on average, and a compound carries its elements' errors in proportion.", "In our tests the cohesive energies of Th to Cm missed by up to 1 eV per atom.", "The density takes Tc's mass number as 98.", "The states at the Fermi level are averaged over about 0.1 eV.", "A partly filled 5f shell has several states in r²SCAN, and a calculation can end in one that is up to 0.1 eV per atom above the lowest, with another gap and another ranking of the magnetic orders. In our tests, r²SCAN's volumes for metals with moments on uranium ran from 4% too small to 7% too large.", "The moments on uranium are the spins alone, without the orbital moment, which opposes the spin and is usually as large or larger. The real moments on uranium, and their order, may be quite different, and in many such metals they vanish.", "DFT can miss strong correlation in the 5f bands of uranium, so the real states at the Fermi level may be quite different."], "caution": "Some of these results are doubtful; see the notes after them.", "structure": {"cell": {"a": 3.314, "c": 6.546}, "sites": [["U", "1a", 0, 0, 0], ["Sc", "1b", 0, 0, 0.5], ["Tc", "2h", 0.5, 0.5, 0.2229]], "relaxed_in": "r²SCAN", "before_relaxation": {"source": "a calculated one from the Open Quantum Materials Database", "space_group": "P4/mmm", "cell": {"a": 3.336, "c": 6.562}, "sites": [["U", "1a", 0, 0, 0], ["Sc", "1b", 0, 0, 0.5], ["Tc", "2h", 0.5, 0.5, 0.2246]]}}, "values": {"formation_energy_eV_per_atom": -0.248, "energy_above_hull_meV_per_atom": 77, "cohesive_energy_eV_per_atom": 5.75, "band_gap_eV": 0.0, "states_at_fermi_level_per_eV_per_atom": 0.82, "unenhanced_sommerfeld_coefficient_mJ_per_K2_per_mol_of_atoms": 1.94, "density_g_per_cm3": 11.06, "volume_Å3_per_atom": 17.97, "magnetic_order": "ferromagnetic", "kind_of_order_is_decided_in_this_method": false, "net_moment_μB_per_formula_unit": 0.23, "formation_energy_with_spin_orbit_eV_per_atom": -0.309, "band_gap_with_spin_orbit_eV": 0.0, "dimensions_of_bonding": 3, "is_polar": false, "nearest_neighbours_Å": {"U–Tc": 2.76, "Sc–Tc": 2.96}, "neighbours": {"U": "8 Tc at 2.76 Å, 2 Sc at 3.27 Å and 4 U at 3.31 Å", "Sc": "8 Tc at 2.96 Å, 2 U at 3.27 Å and 4 Sc at 3.31 Å", "Tc": "4 U at 2.76 Å, 5 Tc (1 at 2.92 and 4 at 3.31 Å) and 4 Sc at 2.96 Å"}, "lowest_mixture_of_other_formulas": [{"formula": "USc2Tc3", "space_group": "C2/m", "share_of_atoms": 0.75, "formation_energy_eV_per_atom": -0.33, "structure_is_from": "Alexandria"}, {"formula": "UTc2", "space_group": "C2/m", "share_of_atoms": 0.125, "formation_energy_eV_per_atom": -0.135, "structure_is_from": "our own calculations"}, {"formula": "U2Tc", "space_group": "Fmmm", "share_of_atoms": 0.125, "formation_energy_eV_per_atom": -0.114, "structure_is_from": "OQMD"}], "energy_above_that_mixture_meV_per_atom": 31}, "notes_on_the_results": {"notes": ["The formation energy is relative to α-U, hcp Sc (ferromagnetic in r²SCAN, unlike the real metal; the moments lower that metal by about 40 meV per Sc atom) and hcp Tc.", "The crystal lies 77 meV per atom above another structure of this formula, one from our own calculations in space group C2/m. That structure has a formation energy of −0.325 eV per atom and 18.6 Å³ per atom, and is listed with 4 atoms in its primitive cell. On its own mesh of k-points, that structure's gap is zero in r²SCAN.", "Technetium and uranium have no stable isotopes, so this crystal is radioactive.", "The magnetic order is undecided, since the lowest states are too close to rank with confidence. DFT often gives a metal weak moments that the real one lacks, so this one's may not be real.", "Its states at the Fermi level have no value with spin–orbit coupling, since the ground state and the further runs with it and without it don't all have the same net moment, which may or may not be the coupling's doing.", "The moments vanish in a run with spin–orbit coupling, so the magnetic order that is given may exist only without it."]}, "run_times": {"relaxation_and_ground_state": ["The learned potential PET-OMat, first guess at the structure, which DFT may not use (4 atoms): 9 s on 4 vCPUs (AMD EPYC).", "r²SCAN single point, 10 runs: from 3 s (4 atoms, 512 k-points, light settings) to 13 s (8 atoms, 256 k-points, spin-polarised, light settings) on 4 vCPUs (AMD EPYC), summing to 70 s.", "r²SCAN relaxation, 2 runs (4 atoms, 512 k-points, spin-polarised, 6 steps): 94 s to 1.7 min each on 4 vCPUs (AMD EPYC).", "r²SCAN relaxation, 3 runs (4 atoms, 2,744 k-points, 6 steps): from 21 s to 1.7 min (spin-polarised) on 16 vCPUs (AMD EPYC), summing to 3.2 min.", "r²SCAN single point, 2 runs (4 atoms, 432 k-points, spin-polarised, light settings): 7 to 20 s each on 4 vCPUs (AMD EPYC).", "r²SCAN single point with band energies (4 atoms, 2,744 k-points, bands at 269 k-points, spin-polarised): 8 s on 16 vCPUs (AMD EPYC).", "r²SCAN single point with density of states (4 atoms, 2,000 k-points, spin-polarised): 28 s on 4 vCPUs (AMD EPYC).", "r²SCAN+SOC single point with density of states, 2 runs (4 atoms, 2,000 k-points): 24 to 47 s each on 16 vCPUs.", "r²SCAN+SOC single point with density of states (4 atoms, 2,000 k-points): 4.0 min on 16 vCPUs (AMD EPYC).", "Together these used 2.6 vCPU-hours."]}}